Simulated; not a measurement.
{"step": "CH3Cl* → CH3* + Cl*", "face": "NiAl(110)", "about": "Part of a network of reactions for the thermal atomic layer deposition of NiAl on itself. The slab was cut from the crystal at rev-vdW-DF2's lattice (a = 2.881 Å), and is 6.2 Å thick, with its lowest 50% of atoms held and Al and Ni outermost. In rev-vdW-DF2 it had the lowest surface energy of 8 endings of 5 low-index faces that aren't polar, each in its smallest cell, at chemical potentials midway between those of the film's equilibria with its two neighbouring solids. In rev-vdW-DF2's tests of this slab with Cl, CO and an adatom, a finer k-mesh than the energies' moved an energy of adsorption by up to 0.02 eV (1.2%), a wider cell (where the site was the same) by 0.01 eV (1.1%), and more held layers by 0.04 eV (2.9%), where the percentages are of those energies' mean size.", "method": "Plane-wave PAW DFT in our DFT code. rev-vdW-DF2 made the structures and vibrations, from starts that learned potentials proposed, and r²SCAN+rVV10, optB88-vdW and RPBE are single points on those structures. optB88-vdW is close kin to rev-vdW-DF2, so their agreement shows little, and RPBE has no dispersion, so it binds large fragments too weakly. A star marks what is adsorbed. Each fragment is alone in its cell on a clean face, where a film that grows is crowded and rough. Energies are electronic, with no zero-point energy unless they say so. The slab is Al32Ni32, with its lowest 32 atoms held, in a cell of 0.94 nm² by 25 Å, with a dipole correction. Its k-mesh is 2×2 shifted for structures and 3×3 for energies, which are extrapolated from a Gaussian smearing of 0.2 eV. Each energy had a search for lower electronic states. rev-vdW-DF2's also tested for a magnet, and the other methods have spin only where it found one. Wavenumbers are with the slab held still, so by the reduced mass the stretch of a bond to one of its atoms is too low, by up to about half where that atom is much the lighter. Reactants and products are each at their lowest found, and apart, from runs that aren't among those timed here. Free molecules and solids were relaxed in rev-vdW-DF2 too, in cells and meshes of their own, and each method has one cutoff for them and the slab. Atoms count as bonded within 1.22 times the sum of their covalent radii plus 0.1 Å, and hollows of different stacking aren't told apart.", "search": "The learned potential PET-MAD began 18 scans and 40 guesses with the bonds half made, and refined the lowest, which it also tried at 24 other places. Another learned potential climbed from 32 copies of the lowest tops. DFT tried 4 of the lowest paths, and a lower one may exist. Moves between sites and conformers are taken to be faster than the step. One calculator jumped between all these structures, which is the likely cause of any warning on its trajectory's energy.", "known_errors": ["Against 15 barriers of small molecules on Ru, Rh, Ir and NiAl, derived from measurements (three are those of functionals that match molecular beams, one of them RPBE), the mean absolute error was 0.41 eV (46% of the mean size) in rev-vdW-DF2, 0.50 (55%) in r²SCAN+rVV10, 0.35 (39%) in optB88-vdW and 0.16 (18%) in RPBE. On average rev-vdW-DF2 put the 7 from the gas 0.56 eV (77%) too low, the 5 splittings on the surface 0.29 eV (31%) too low and the 3 recombinations 0.28 eV (22%) too high. In rev-vdW-DF2, 29 differences between them of over 0.2 eV (0.87 on average) were 58% off, and 86% had the right sign. So rev-vdW-DF2 missed our pass mark (0.2 eV and 25%, with differences under 50% off and 85% right in sign). RPBE met it. Trends between faces are barely tested. No measured case had a halogen, a precursor or a large ligand, or was on Mo or a silicide.", "A random 162 steps were searched again on PET-MAD alone, about three times as hard and from another seed. In rev-vdW-DF2 its top was over 0.1 eV lower (about 14% of a typical barrier) in 24, and that much higher in 11. Only 10 of the lower ones were converged saddles that lead to the products, and those were at most 0.5 eV lower.", "As a test of the program alone, VASP made r²SCAN+rVV10 single points on the same structures for 1099 steps of smaller fragments without spin. Its barriers differed from our DFT code's by a mean 0.004 eV (0.6% of their mean size), and by at most 0.03."], "outcome": "The top is a saddle that was converged on DFT's forces, with a negative curvature along its mode. DFT relaxations from its two sides gave the structures before and after it. Those could stop at 0.05 eV/Å, so either may be a shelf and no true minimum.", "top_above_the_reactants_eV": {"rev-vdW-DF2": 0.85, "r²SCAN+rVV10": 0.69, "optB88-vdW": 0.82, "RPBE": 0.95, "range": "0.26 eV, 31% of their mean size (0.16 eV without RPBE)"}, "top_above_the_free_molecule_eV": {"rev-vdW-DF2": 0.52, "r²SCAN+rVV10": 0.33, "optB88-vdW": 0.45, "RPBE": 1.05, "range": "0.72 eV, 123% of their mean size (0.19 eV without RPBE)", "signs": "agree"}, "reaction_energy_eV": {"rev-vdW-DF2": -0.8, "r²SCAN+rVV10": -1.11, "optB88-vdW": -0.72, "RPBE": -0.36, "range": "0.75 eV, 100% of their mean size (0.39 eV without RPBE)", "signs": "agree"}, "rates": {"about": "By transition-state theory, at kT/h over the highest in free energy of the top and the two sides, with no tunnelling, diffusion or count of equivalent paths. Where two fragments meet, a constant is per site, and is to be multiplied by both coverages. The adsorbate's atoms vibrate harmonically on a rigid slab, with imaginary modes and those under 50 cm⁻¹ raised to that, which understates the entropy of what is loosely bound.", "°C": [200, 300, 400], "forward": {"rev-vdW-DF2_zero_point_change_to_the_top_eV": -0.13, "rev-vdW-DF2_prefactor_over_the_top_at_300_°C_per_s": "1.2e+13", "log10_rate_constant_per_s": {"rev-vdW-DF2": [5.3, 6.7, 7.8], "r²SCAN+rVV10": [7.0, 8.1, 9.0], "optB88-vdW": [5.6, 7.0, 8.0], "RPBE": [4.1, 5.8, 7.0], "range": [2.9, 2.3, 2.0], "range_without_RPBE": [1.7, 1.4, 1.2]}}, "backward": {"rev-vdW-DF2_zero_point_change_to_the_top_eV": -0.04, "rev-vdW-DF2_prefactor_over_the_top_at_300_°C_per_s": "5.0e+14", "log10_rate_constant_per_s": {"rev-vdW-DF2": [-2.5, 0.6, 2.8], "r²SCAN+rVV10": [-4.2, -0.8, 1.6], "optB88-vdW": [-1.4, 1.5, 3.6], "RPBE": [1.0, 3.5, 5.3], "range": [5.2, 4.3, 3.7], "range_without_RPBE": [2.8, 2.3, 2.0]}}, "from_the_gas": {"about": "Of an ideal gas that is trapped at every collision, and then either leaves or takes this step, on 15 sites a nm².", "collisions_per_site_and_s_at_10_Pa": [11000.0, 10000.0, 9500.0], "log10_chance_per_collision": {"rev-vdW-DF2": [-6.3, -5.2, -4.5], "r²SCAN+rVV10": [-4.3, -3.6, -3.0], "optB88-vdW": [-5.5, -4.6, -3.9], "RPBE": [-12.0, -9.9, -8.4], "range": [7.7, 6.3, 5.4], "range_without_RPBE": [2.0, 1.6, 1.5]}}}, "in_rev-vdW-DF2": {"apart": {"CH3Cl*": "Cl to 1 Al", "CH3*": "C to 1 Al and 2 Ni", "Cl*": "Cl to 1 Al and 2 Ni"}, "along_the_path": {"before": {"eV_against_the_top_on_the_structures_mesh": -0.8, "parting_C1–Cl5_Å": 1.8, "bonded": "no bond to the slab"}, "top": {"eV_against_the_top_on_the_structures_mesh": 0.0, "parting_C1–Cl5_Å": 2.53, "bonded": "Cl to 1 Al and 1 Ni"}, "after": {"eV_against_the_top_on_the_structures_mesh": -1.71, "parting_C1–Cl5_Å": 3.51, "bonded": "C to 1 Al and 2 Ni; Cl to 1 Al and 1 Ni"}}, "at_the_top": {"bonds_to_the_slab_Å": {"Cl5–Al(s)": [2.34], "Cl5–Ni(s)": [2.56]}, "own_bonds_Å": {"C1–H2": 1.09, "C1–H3": 1.09, "C1–H4": 1.09}, "bader_charge_e": -0.55, "bader_charges_e": {"C1": -0.07, "H2": 0.05, "H3": 0.05, "H4": 0.05, "Cl5": -0.64}, "work_function_eV": {"clean": 4.89, "with_it": 4.51}, "d_band_centre_of_the_bonded_atoms_when_clean_eV": -1.53, "moment_of_the_cell_μB": 0.54, "largest_move_of_a_slab_atom_Å": 0.11, "wavenumbers_cm-1": "218i 43 51 55 72 82 194 451 471 760 1364 1365 3021 3192 3197", "structure_Å": "C1 0.00 0.00 3.85; H2 0.70 0.41 4.57; H3 -0.19 -1.07 3.85; H4 -0.74 0.66 3.40; Cl5 1.59 0.00 1.88; Al(s) 0.54 0.90 0.00; Ni(s) 1.44 -1.55 -0.15"}}, "notes": ["In RPBE the reactant lies above the free molecule at this structure, so that method's rates here mean little.", "No barrier was sought between the gas and its adsorbed state."], "run_times": ["a search for a fragment's poses with the learned potential PET-MAD (69 atoms): 146 s on 16 vCPUs (AMD EPYC).", "a search for a step's saddles with the learned potential PET-MAD (69 atoms): 664 s on 16 vCPUs (AMD EPYC).", "rev-vdW-DF2 search for a saddle and its ends in our DFT code, with the learned potential PET-MAD choosing the steps, 3 runs (69 atoms): 596 to 870 s each on 16 vCPUs (AMD EPYC).", "rev-vdW-DF2 relaxation of a slab in our DFT code (64 atoms): 23 s on 16 vCPUs (AMD EPYC).", "rev-vdW-DF2 single point on a slab in our DFT code, with a search for lower electronic states, 4 runs (64 to 69 atoms): 12 to 328 s each on 16 vCPUs (AMD EPYC).", "r²SCAN+rVV10 single point on a slab in our DFT code, with a search for lower electronic states, 3 runs (64 to 69 atoms): 68 to 211 s each on 16 vCPUs (AMD EPYC).", "optB88-vdW single point on a slab in our DFT code, with a search for lower electronic states, 3 runs (64 to 69 atoms): 25 to 200 s each on 16 vCPUs (AMD EPYC).", "RPBE single point on a slab in our DFT code, with a search for lower electronic states, 3 runs (64 to 69 atoms): 17 to 145 s each on 16 vCPUs (AMD EPYC).", "searches for saddles and their ends with a learned potential, and not DFT (69 atoms): 43 s on one shared H100.", "rev-vdW-DF2 force constants of an adsorbate by finite differences in our DFT code, 2 runs (69 atoms): 408 to 416 s each on 16 vCPUs (AMD EPYC)."]}